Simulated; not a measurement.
{"formula": "Rb2NaNp3S8", "space_group": "Pc", "property": "band gap", "method": {"name": "HSE06, without phonons or spin–orbit coupling", "program": "dft", "known_error": "We have no test on such magnets, and in our tests on four magnetic dioxides of actinides HSE06 missed the measured gap by 0.3 eV on average."}, "notes": ["The least direct gap is taken within one spin.", "Spin–orbit coupling, which is left out, splits a partly filled f shell, and may change this gap markedly.", "Coordinates of k are in the reciprocal axes of the conventional cell.", "The remaining notes are on the crystal's structure and ground state.", "A partly filled 5f shell has several states in r²SCAN, and a calculation can end in one that is up to 0.1 eV per atom above the lowest, with another gap and another ranking of the magnetic orders. An order of the 5f electrons can distort a crystal far more here than it really does: in our tests it strained a cubic one by 3.5%.", "The ground state's moments on neptunium are the spins alone, without the orbital moments that spin–orbit coupling brings. The real moments on neptunium, and their order, may be quite different, or they may vanish.", "r²SCAN puts the filled 5f levels of neptunium too high and the empty ones too low, so the real gap may be much wider than r²SCAN's.", "r²SCAN+rVV10 can choose the wrong magnetic order, or give one to a crystal that really has none."], "caution": "The crystal's structure or ground state is in some doubt; see the notes after the results.", "structure": {"cell": {"a": 8.088, "b": 8.027, "c": 13.892, "beta": 106.55}, "sites": [["Rb", "2a", 0, 0.2484, 0], ["Rb", "2a", 0.0046, 0.2514, 0.3394], ["Na", "2a", 0.5117, 0.2517, 0.421], ["Np", "2a", 0.4887, 0.2476, 0.9145], ["Np", "2a", 0.4963, 0.0031, 0.6671], ["Np", "2a", 0.4965, 0.4982, 0.6673], ["S", "2a", 0.3092, 0.2532, 0.7173], ["S", "2a", 0.3128, 0.0086, 0.9742], ["S", "2a", 0.3148, 0.4877, 0.978], ["S", "2a", 0.3175, 0.2574, 0.2105], ["S", "2a", 0.6783, 0.2597, 0.6295], ["S", "2a", 0.6781, 0.4815, 0.8555], ["S", "2a", 0.6795, 0.0149, 0.8588], ["S", "2a", 0.6809, 0.2516, 0.1141]], "relaxed_in": "r²SCAN+rVV10", "starting_structure": "a calculated one from the Alexandria database"}, "values": {"band_gap_eV": 1.55, "gap_type": "indirect", "valence_top_at": "zone-boundary point k = (0.5, 0, 0)", "conduction_bottom_at": "zone-boundary point k = (0.5, 0.5, 0)", "least_direct_gap_eV": 1.6, "least_direct_gap_at": "zone-boundary point k = (0.5, 0.5, −0.5)", "band_gap_with_spin_orbit_eV": null}, "ground_state": {"method": "r²SCAN+rVV10", "program": "dft", "energy_above_hull_meV_per_atom": 83, "band_gap_eV": 0.61, "band_gap_with_spin_orbit_eV": 0.51, "magnetic_order": "ferromagnetic", "kind_of_order_is_decided_in_this_method": false}, "notes_on_the_results": {"notes": ["Both edges belong to the majority spin.", "HSE06 with spin–orbit coupling isn't set up here for magnets. The change that the coupling makes in r²SCAN+rVV10 would leave a gap of 1.46 eV, but what it does to this partly filled shell there needn't hold in HSE06.", "The remaining notes are on the crystal's structure and ground state.", "The crystal's relaxation began in space group R3m with 14 atoms in the primitive cell, and didn't keep that symmetry.", "The magnetic order is undecided, since an order that lay near or below parallel spins in rougher runs has no final run on this structure."]}, "run_times": {"this_property": ["HSE06 single point with band energies, with its SCF unconverged, 2 runs (28 atoms, 8 k-points, bands at 4 k-points, spin-polarised): 3.9 to 5.9 min each on 32 vCPUs (Intel Xeon).", "PBEsol+U single point, 2 runs (28 atoms, 4 k-points, spin-polarised): 1.9 to 13 min each on 4 vCPUs (Intel Xeon).", "PBEsol+U search for the lowest filling of the orbitals (28 atoms, 4 k-points, spin-polarised, light settings): 18 min on 4 vCPUs (Intel Xeon).", "HSE06 single point with band energies (28 atoms, 8 k-points, bands at 4 k-points, spin-polarised): 37 min on 32 vCPUs (Intel Xeon).", "Together these used 27 vCPU-hours."]}}